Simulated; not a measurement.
{"formula": "MoO3", "space_group": "P2_1/c", "property": "Seebeck coefficient against doping and temperature", "of": {"carriers": "electrons"}, "method": {"name": "Boltzmann equation at a constant relaxation time, on HSE06's bands with spin–orbit coupling, as our own script fitted them to its levels and r²SCAN's", "program": "The DFT code and BoltzTraP2 26.3.1"}, "notes": ["BoltzTraP2 interpolated the bands from 232 k-points that symmetry leaves distinct, and misses further points near the edges by about 1 meV.", "Each mass is that of one parabolic band with as many electrons and the same conductivity or Seebeck coefficient.", "While one sign of carrier conducts, the coefficient depends on how the relaxation time changes with energy, and not on its length. The second set of values has scattering in proportion to the density of states, which in doped crystals missed measurements by more, nearly always falling short, and sometimes had the wrong sign.", "The highest power factor is sought among the dopings of 10¹⁷ to 10²¹ per cm³ that give the coefficient the carriers' own sign, and leave the Fermi level within 0.5 eV of the gap.", "Doping only moves the Fermi level in the static crystal's bands, which is crude at 10²¹ per cm³. Phonon drag and polarons are left out, and whether the crystal can be so doped or so heated isn't calculated.", "The remaining notes are on the crystal's structure and ground state.", "The gap in r²SCAN is typically 20 to 30% too narrow, by our tests."], "caution": "Some of these results are doubtful; see the notes after them.", "values": {"net_doping_per_cm3": [1e+18, 1e+19, 1e+20, 1e+21], "seebeck_coefficient_microvolt_per_K": {"300 K": [-560, -365, -186, -38], "600 K": [-646, -448, -253, -80], "900 K": [-690, -492, -295, -114]}, "seebeck_coefficient_with_scattering_by_density_of_states_microvolt_per_K": {"300 K": [-453, -264, -132, -21], "600 K": [-592, -396, -214, -50], "900 K": [-648, -450, -257, -79]}, "seebeck_coefficient_by_axis_microvolt_per_K": {"best conducting": {"300 K": [-557, -363, -187, -42], "600 K": [-650, -452, -257, -86], "900 K": [-696, -498, -301, -120]}, "second": {"300 K": [-568, -372, -186, -29], "600 K": [-640, -442, -244, -59], "900 K": [-674, -476, -278, -87]}, "third": {"300 K": [-491, -298, -146, -105], "600 K": [-670, -474, -298, -190], "900 K": [-792, -595, -404, -222]}}, "conductivity_over_relaxation_time_1e18_per_ohm_m_s": {"300 K": [0.041, 0.41, 4.0, 37], "600 K": [0.039, 0.39, 3.9, 36], "900 K": [0.037, 0.37, 3.7, 34]}, "conductivity_over_relaxation_time_by_axis_1e18_per_ohm_m_s": {"best conducting": {"300 K": [0.072, 0.71, 6.8, 67], "600 K": [0.068, 0.68, 6.8, 66], "900 K": [0.067, 0.67, 6.7, 65]}, "second": {"300 K": [0.049, 0.49, 4.9, 40], "600 K": [0.046, 0.46, 4.6, 37], "900 K": [0.042, 0.42, 4.1, 34]}, "third": {"300 K": [0.003, 0.028, 0.2, 2.2], "600 K": [0.0022, 0.022, 0.21, 3.5], "900 K": [0.0029, 0.029, 0.3, 4.9]}}, "fermi_level_above_the_conduction_band_bottom_eV": {"300 K": [-0.09, -0.03, 0.04, 0.23], "600 K": [-0.25, -0.13, 0.0, 0.22], "900 K": [-0.43, -0.25, -0.06, 0.2]}, "conductivity_mass_in_electron_masses": {"300 K": [0.68, 0.69, 0.71, 0.77], "600 K": [0.72, 0.72, 0.73, 0.79], "900 K": [0.75, 0.75, 0.76, 0.82]}, "seebeck_mass_in_electron_masses": {"300 K": [1.7, 1.7, 1.8, 1.3], "600 K": [1.6, 1.6, 1.6, 1.4], "900 K": [1.5, 1.5, 1.5, 1.4]}, "highest_power_factor_over_relaxation_time_1e10_W_per_m_K2_s": {"300 K": 14, "600 K": 30, "900 K": 48}, "doping_at_that_power_factor_per_cm3": {"300 K": 2e+20, "600 K": 3e+20, "900 K": 5e+20}, "seebeck_coefficient_at_that_power_factor_microvolt_per_K": {"300 K": -149, "600 K": -162, "900 K": -157}, "gap_of_these_bands_eV": 2.82}, "structure": {"cell": {"a": 7.192, "b": 7.62, "c": 10.526, "beta": 131.97}, "sites": [["Mo", "4e", 0.0389, 0.0436, 0.2871], ["Mo", "4e", 0.4589, 0.5349, 0.7083], ["O", "4e", 0.0221, 0.239, 0.7294], ["O", "4e", 0.2073, 0.0139, 0.9976], ["O", "4e", 0.2136, 0.0538, 0.5039], ["O", "4e", 0.284, 0.5351, 0.2835], ["O", "4e", 0.2864, 0.5357, 0.7883], ["O", "4e", 0.4894, 0.739, 0.2071]], "relaxed_in": "r²SCAN", "starting_structure": "a calculated one from the Materials Project"}, "ground_state": {"method": "r²SCAN", "program": "dft", "energy_above_hull_meV_per_atom": 0, "magnetic_order": "none"}, "notes_on_the_results": {"notes": ["The bands are r²SCAN's, corrected by a fit to HSE06's own levels at 36 k-points. Near the edges the fit misses a point that is left out of it by about 2 meV, on average.", "The bands have a gap of 2.82 eV, against a gap of 1.94 eV in r²SCAN with spin–orbit coupling.", "Within 0.3 eV of their bottom, the conduction bands have minima at Γ (one valley), at the zone-boundary point k = (0, 0, 0.5) (one valley, 0.05 eV higher) and at the zone-boundary point k = (0, 0.5, 0) (one valley, 0.30 eV higher). Here k is in the reciprocal axes of the conventional cell. Valleys with a barrier of under 15 meV between them count as one.", "The values without an axis are for grains of all orientations side by side. In so low a symmetry the axes are the conductivity's principal ones, which are found anew at each doping and temperature. It can conduct under 5% as well along the third as it does at best, so the coefficient there is of little use."], "on_the_method": {"known_error": "In our only tests with gaps over 1 eV in r²SCAN, on three oxides and TiCoSb, whose gaps reach 2.2 eV, it fell short of all 14 measured coefficients, typically by a third."}}, "run_times": {"this_property": ["r²SCAN+SOC single point with band energies, 7 runs (32 atoms, 24 k-points): from 17 s (bands at 6 k-points) to 68 s (bands at 45 k-points) on 16 vCPUs (AMD EPYC), summing to 5.8 min.", "Gaussian-process model of a hybrid's correction to the bands, 3 runs: 2 to 3 s each on 4 vCPUs (AMD EPYC), summing to 8 s.", "HSE06+SOC single point with band energies, 5 runs (32 atoms, 12 k-points, bands at 6 k-points, light settings): 1.8 to 2.6 min each on 32 vCPUs (AMD EPYC), summing to 12 min.", "BoltzTraP2, band interpolation and Boltzmann transport (32 atoms, 30 bands, 232 irreducible k-points): 6 s on 4 vCPUs (AMD EPYC).", "BoltzTraP2, band interpolation and search for valleys (32 atoms, 30 bands, 232 irreducible k-points): 3 s on 4 vCPUs (AMD EPYC).", "Together these used 7.8 vCPU-hours."]}}